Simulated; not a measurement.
{"formula": "Y6InAl", "space_group": "P4/mmm", "property": "plasma frequency and Fermi velocity", "method": {"name": "r²SCAN", "program": "The DFT code and BoltzTraP2 26.3.1", "known_error": "In our tests on 28 metals, its plasma frequencies missed the measured ones by 13% in the median and were mostly too high, most of all in the magnets Fe and FeSn, at 1.7 and 2.6 times the measured."}, "notes": ["BoltzTraP2 interpolated the bands from 243 irreducible k-points. The sums over the Fermi surface are at 300 K, without spin–orbit coupling. The plasma frequency is Drude's, unscreened. All electrons are taken to have one mean free path λ, which isn't calculated. Correlations that make electrons heavier are left out.", "These are the figures of the magnetic order that is given, and can change much with that order.", "The remaining notes are on the crystal's structure and ground state.", "r²SCAN can give a metal moments that are too large, or that the real one lacks, and can choose the wrong order."], "values": {"plasma_frequency_eV": 2.59, "rms_fermi_velocity_1e5_m_per_s": 3.28, "resistivity_times_mean_free_path_1e-16_ohm_m2": 26.5, "lowest_plasma_frequency_eV": 2.58, "highest_plasma_frequency_eV": 2.6, "resistivity_times_mean_free_path_along_best_axis_1e-16_ohm_m2": 26.0, "resistivity_times_mean_free_path_along_worst_axis_1e-16_ohm_m2": 27.5, "spin_polarisation_of_current_percent": -2}, "structure": {"cell": {"a": 4.837, "c": 9.67}, "sites": [["Y", "1a", 0, 0, 0], ["Y", "1b", 0, 0, 0.5], ["Y", "4i", 0, 0.5, 0.2547], ["In", "1c", 0.5, 0.5, 0], ["Al", "1d", 0.5, 0.5, 0.5]], "relaxed_in": "r²SCAN", "starting_structure": "a calculated one from the Alexandria database"}, "ground_state": {"method": "r²SCAN", "program": "dft", "energy_above_hull_meV_per_atom": 54, "magnetic_order": "ferromagnetic"}, "notes_on_the_results": {"notes": ["The plasma frequency is 2.60 eV in the ab plane and 2.58 along c, with a root mean square of 2.59.", "The resistivity times λ is 26.0 × 10⁻¹⁶ Ω m² in the ab plane and 27.5 along c, with a harmonic mean of 26.5.", "The mean plasma frequency is 1.81 eV for the majority spin and 1.86 eV for the minority spin, which add in squares. In these sums the two spins have 0.47 and 0.21 states per eV and atom, with root-mean-square velocities of 2.74 and 4.25 × 10⁵ m/s. With one relaxation time, the current's spin polarisation is 2%, in favour of the minority spin."]}, "run_times": {"this_property": ["r²SCAN single point with band energies, 5 runs (8 atoms, 384 k-points, spin-polarised): from 12 s (bands at 105 k-points) to 23 s (bands at 320 k-points) on 16 vCPUs (AMD EPYC), summing to 91 s.", "BoltzTraP2, band interpolation and Boltzmann transport, 3 runs (8 atoms): from 5 s (12 bands, 50 irreducible k-points) to 6 s (13 bands, 243 irreducible k-points) on 4 vCPUs (AMD EPYC), summing to 16 s.", "Together these used 25 vCPU-minutes."]}}